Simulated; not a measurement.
{"formula": "Nb2P5", "space_group": "Pnma", "property": "Bader charges", "method": {"name": "r²SCAN, with Bader's analysis of the density", "program": "our DFT code", "known_error": "In our tests on over 100 crystals, our DFT code's and VASP's mean charges of an element differed by 0.01 e in the median, and by about 0.3 e at most, in perchlorates, where our DFT code's match a calculation with all the electrons."}, "notes": ["Sites are numbered by element in the order of the structure's list, and are given only where an element's atoms differ by 0.05 e or more.", "A Bader charge is not an oxidation state: in a salt it's usually smaller, and in an alloy it also counts how the atoms share the space.", "Our own script averages the atoms' charges, and gives any maximum of the density on a bond between two like atoms of a non-metal or metalloid to those atoms.", "Electrons between the atoms, as in an electride, count as an atom's unless the density has a maximum there."], "values": {"mean_charges_e": {"Nb": 1.42, "P": -0.57}, "charges_of_unlike_sites_e": {"P1": -0.5, "P2": -0.15, "P3": -0.37, "P4": -0.91, "P5": -0.91}, "mean_basin_volumes_Å3": {"Nb": 12.7, "P": 17.4}}, "structure": {"cell": {"a": 16.745, "b": 3.383, "c": 7.916}, "sites": [["Nb", "4c", 0.0952, 0.25, 0.1647], ["Nb", "4c", 0.2736, 0.25, 0.1737], ["P", "4c", 0.022, 0.25, 0.8798], ["P", "4c", 0.0403, 0.25, 0.4626], ["P", "4c", 0.1155, 0.25, 0.6844], ["P", "4c", 0.3153, 0.25, 0.4973], ["P", "4c", 0.3149, 0.25, 0.847]], "relaxed_in": "r²SCAN", "starting_structure": "a calculated one from the Materials Project"}, "ground_state": {"method": "r²SCAN", "program": "our DFT code", "energy_above_hull_meV_per_atom": 19, "magnetic_order": "none"}, "run_times": {"this_property": ["Our DFT code, r²SCAN single point with Bader charges (28 atoms, 220 k-points): 26 s on 16 vCPUs (AMD EPYC)."]}}